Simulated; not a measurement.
{"formula": "BiI3", "space_group": "R-3", "property": "point defect", "of": {"defect": "F on I's site"}, "method": {"name": "r²SCAN+rVV10 supercell at one k-point, searched from several starting structures in PBEsol, corrected for its size, and set against HSE06's band edges", "program": "VASP 6.6.1, with our DFT code for the band edges and the permittivity, and pydefect 0.10.1 for the correction"}, "notes": ["Charges from +2 to −2 were calculated, in a supercell of 48 atoms whose images lie 13.5 Å apart. There, at one mean-value k-point, away from Γ, VASP relaxed 18 defect structures with PBEsol, and then, with r²SCAN+rVV10, the best at each charge that the defect held. A relaxation stops, often at its first step in the second functional, once it is predicted to gain under 4 meV more in the first or 8 meV in the second, and that gain is counted. One that runs out of steps may have up to 50 meV left. The size correction (after Kumagai and Oba) uses a static permittivity of 6.1 to 16.1 by axis.", "An electron that might trap itself beside it wasn't sought. Only the nearest neighbours are listed, so longer bonds may be left out. In such a compound of Bi, HSE06's gap may be too wide as well as too narrow, and the levels' depths err with it. The edges' error also passes into the formation energies of charged states, and of those with a shallow or localised carrier.", "The remaining notes are on the crystal's structure and ground state.", "Without spin–orbit coupling, the gap in r²SCAN+rVV10 of a compound of Pb, Bi or Po can be far wider than the real one, as it is in PbTe and Bi₂Te₃.", "With spin–orbit coupling a gap in r²SCAN+rVV10 is usually too narrow, so it needn't be nearer the real one than the gap without."], "caution": "Some of these results are doubtful; see the notes after them.", "structure": {"cell": {"a": 7.55, "c": 20.871}, "sites": [["Bi", "6c", 0, 0, 0.1666], ["I", "18f", 0.0033, 0.3353, 0.9198]], "relaxed_in": "r²SCAN+rVV10", "starting_structure": "a measured one from the Crystallography Open Database"}, "values": {"host_band_gap_eV": 3.08, "stable_charges": [0, -2], "transition_levels": [{"charges": "0/-2", "above_valence_band_eV": 2.44, "below_conduction_band_eV": 0.64}], "formation_energy_with_fermi_level_at_valence_band_top_eV": {"+2": 1.18, "0": 0.62, "-1": 3.52, "-2": 5.5}, "formation_energy_with_fermi_level_in_mid_gap_eV": 0.62, "growth_for_these_energies": {"chemical_potentials_from_elements_at_0_K_eV": {"F": -3.56, "I": -0.68}, "in_equilibrium_with": ["elemental Bi", "solid BiF₃ from the Materials Project"]}, "capture_of_a_carrier": {"charge_before": -2, "captures": "hole", "zero_phonon_line_eV": 1.98, "relaxation_energy_eV": 0.63, "mean_phonon_energy_meV": null, "huang_rhys_factor": null, "classical_barrier_to_nonradiative_capture_eV": null, "emission_peak_if_radiative_eV": 1.35, "emission_width_at_300_K_eV": 0.43}}, "ground_state": {"method": "r²SCAN+rVV10", "program": "our DFT code", "energy_above_hull_meV_per_atom": 0, "magnetic_order": "none"}, "notes_on_the_results": {"notes": ["Aligned by the mean electrostatic potential, HSE06's valence-band top lies 0.26 eV below r²SCAN+rVV10's, and its conduction-band bottom 0.11 eV above r²SCAN+rVV10's, whose gap is 2.71 eV with the supercell's settings. These values leave out spin–orbit coupling, which narrows the ground state's gap by 1.22 eV. Unless it is said below, a deep level stays put while those edges move, so its depth changes by that edge's shift.", "The level (0/−2) takes more than one electron at once (negative U), and there the charge −1 lies 0.46 eV higher. No positive state was found to be stable in the gap (though the crossing (+2/0) lies only 0.28 eV inside the valence band).", "At a charge of 0, it has 2 Bi at 2.32 Å, where I had 2 Bi at 3.09 Å, and lies 1.1 Å off the site. At a charge of −2, it has 1 Bi at 2.12 Å, where I had 2 Bi at 3.09 Å (of which 1 Bi is now 3.89 Å away), and lies 1.2 Å off the site, and one Bi atom has moved 1.0 Å towards the defect's site.", "At a charge of +2 it or the atoms near it can rearrange, but the best such structure that was found misses being stable by 0.56 eV where it comes nearest: it has 1 I at 2.01 Å, where I had 2 Bi at 3.09 Å (of which 2 Bi are now 4.60 to 6.26 Å away), and lies 3.0 Å off the site, and 2 I atoms have moved 0.7 to 0.9 Å off their sites, and two I have formed a bond of 3.03 Å.", "By these energies the crystal can't form from I₂ at 1000 K and 1 bar (−1.06 eV for I), so the growth that needs the least of that gas is taken, whether or not it is the best.", "At a charge of −2 the defect can capture a hole from the valence-band top, which frees 1.98 eV. The atoms then rearrange, by 20.2 amu^½ Å in mass-weighted distance, and give 0.63 eV to phonons, so the emission peaks at 1.35 eV. Of that relaxation, 0.10 eV is the correction for the cell's size, mostly for the ions' polarisation beyond it. The motion and its forces are only those within the cell. An atom moves by 1.5 Å or more, so that distance is too long if a like site lies nearer. By the forces that set off that motion, the phonons' mean energy is 13 meV, and so the Huang–Rhys factor is 48. That makes the band 0.21 eV wide at half its height in the cold, and 0.43 eV at 300 K. The two states' parabolas cross 0.72 eV up, which is the classical barrier to capture without light. Any error in HSE06's gap passes into these energies. This capture is at the level (−1/−2), 1.98 eV above the valence-band top and 1.10 eV below the conduction-band bottom. That isn't among the levels above, since the state at a charge of −1 misses being stable by 0.46 eV where it comes nearest. In that state, with one unpaired electron and 67% of the atoms' spin on two Bi, it has 2 Bi at 2.29 to 2.32 Å, where I had 2 Bi at 3.09 Å, and lies 1.0 Å off the site. One pair of parabolas doesn't describe so long a move, so the phonons' energy, the Huang–Rhys factor and the barrier can't be trusted. The hole is taken from its band's edge, though by this method it first traps itself in this crystal, by 0.25 eV, which would lower the zero-phonon line by as much. In our tests in GaN, this method's emission peaks were 0.15 to 0.9 eV too low.", "With the Fermi level at the valence-band top, the formation energy is 2.77 eV at a charge of +1. By these runs that charge is never stable, and in a larger cell the defect may not keep it.", "With the Fermi level less than 0.33 eV below the conduction-band bottom its energy is below zero, so it would form until it had pushed the Fermi level back."], "on_the_method": {"known_error": "This sort of defect wasn't checked systematically, but donors' levels deeper than 0.1 eV were 0.4 eV from measured ones on average, and anion vacancies' 0.6 eV; formation energies were 0.5 eV off for Schottky and Frenkel pairs, nearly all in halides, and a like calculation of neutral oxygen vacancies was 0.8 eV off."}}, "run_times": {"this_property": ["Our DFT code, r²SCAN single point, 2 runs (8 atoms): 5 s (3×3×3 k-mesh) and 10 s (5×5×5 k-mesh) on 4 vCPUs (AMD EPYC).", "Our DFT code, r²SCAN single point with band energies, 3 runs (8 atoms, 3×3×3 k-mesh): from 9 s (bands at 25 k-points) to 12 s (bands at 52 k-points) on 4 vCPUs (AMD EPYC), summing to 32 s.", "Our DFT code, HSE06 single point with band energies (8 atoms, 3×3×3 k-mesh, bands at 4 k-points): 55 s on 16 vCPUs (AMD EPYC).", "Our DFT code, r²SCAN single point with band energies (8 atoms, 4×4×4 k-mesh, bands at 4 k-points): 13 s on 4 vCPUs (AMD EPYC).", "Our DFT code, r²SCAN DFPT Γ-point phonons, permittivity and Born charges with their ground state (8 atoms, 4×4×4 k-mesh, further k-points of its own for the field's response): 80 s on 4 vCPUs (AMD EPYC 9R45).", "pydefect, finite-size charge corrections, 20 runs: 2 to 4 s each on 4 vCPUs, summing to 49 s.", "Its runs, timed or not, include those on the perfect crystal, and any on an element, but not those behind its hull of competing phases."]}}